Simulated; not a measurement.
{"formula": "InAs", "space_group": "F-43m", "property": "point defect", "of": {"defect": "Mn on In's site"}, "method": {"name": "r²SCAN+rVV10 supercell at one k-point, searched from several starting structures in PBEsol, corrected for its size, and set against HSE06's band edges, with the energies of the states that are stable or nearly so from a larger supercell of 128 atoms", "program": "VASP 6.6.1, with our DFT code for the band edges and the permittivity, and pydefect 0.10.1 for the correction", "known_error": "Twenty-nine levels of Ti to Cu, nearly all in tetrahedral semiconductors, were 0.2 eV from measured ones on average, but both in gaps of over 3.5 eV were 0.8 too high; formation energies were 0.5 eV off for Schottky and Frenkel pairs, nearly all in halides, and a like calculation of neutral oxygen vacancies was 0.8 eV off; those tests had no larger supercell. This method failed a later check on impurities in Ge, which was that check's only host with a gap under 1 eV. It missed 7 of 21 measured levels, and we allowed at most a fifth. With each missed one put at a band edge, it was off by 24% of the gap on average, and a guess of mid-gap by 23%. That leaves out 9 more, which it hadn't settled or hadn't been run for. This method failed a later check on 3d metals on a host atom's site, though it would have passed without the cases in Ge. It missed 8 of 35 measured levels, and we allowed at most a fifth. With each missed one put at a band edge, it was off by 19% of the gap on average, and a guess of mid-gap by 23%. That leaves out 10 more, which it hadn't been run for. Of the 19 in hosts other than Ge it missed 1, and was off by 10%, against that guess's 24%."}, "notes": ["Charges from +4 to −2 were calculated, in a supercell of 54 atoms whose images lie 12.9 Å apart. There, at one mean-value k-point, away from Γ, VASP relaxed 35 defect structures with PBEsol, and then, with r²SCAN+rVV10, the best at each charge that the defect held. A relaxation stops, often at its first step in the second functional, once it is predicted to gain under 4 meV more in the first or 8 meV in the second, and that gain is counted. One that runs out of steps may have up to 50 meV left. The size correction (after Kumagai and Oba) uses a static permittivity of 14.9, from our DFT code's perturbation theory with r²SCAN. That functional gives this crystal a direct gap of only 0.15 eV, so the permittivity is a rough one, from a coarse k-mesh that avoids the points of high symmetry.", "Where Mn has a partly filled d or f shell, its levels are less sure, since r²SCAN misplaces such a shell.", "Only the nearest neighbours are listed, so longer bonds may be left out."], "caution": "Some of these results are doubtful; see the notes after them.", "structure": {"cell": {"a": 6.082}, "sites": [["In", "4a", 0, 0, 0], ["As", "4c", 0.25, 0.25, 0.25]], "relaxed_in": "r²SCAN+rVV10", "starting_structure": "a measured one from the Crystallography Open Database"}, "values": {"host_band_gap_eV": 0.43, "stable_charges": [0, -1], "transition_levels": [{"charges": "0/-1", "above_valence_band_eV": 0.16, "below_conduction_band_eV": 0.27}], "formation_energy_with_fermi_level_at_valence_band_top_eV": {"0": 1.05, "-1": 1.21}, "formation_energy_with_fermi_level_in_mid_gap_eV": 0.99, "growth_for_these_energies": {"favours_the_defect": "most", "chemical_potentials_from_elements_at_0_K_eV": {"Mn": -0.2, "In": 0.0}, "in_equilibrium_with": ["solid MnAs from the Materials Project"]}, "unpaired_electrons": {"0": 4, "-1": 5}}, "measured": ["Measured on InAs (F-43m): defect level above the valence band 17 meV (for Mn, acceptor, InMnAs alloy film, lowered by acceptor concentration of 1.5e18 cm-3).", "Measured on InAs (F-43m): defect level above the valence band 23 meV (for Mn, acceptor, InMnAs alloy film, acceptor concentration up to 1.0e18 cm-3)."], "ground_state": {"method": "r²SCAN+rVV10", "program": "our DFT code", "energy_above_hull_meV_per_atom": 0, "magnetic_order": "none"}, "notes_on_the_results": {"notes": ["Aligned by the mean electrostatic potential, HSE06's valence-band top lies 0.14 eV below r²SCAN+rVV10's, and its conduction-band bottom 0.16 eV above r²SCAN+rVV10's, whose gap is 0.13 eV with the supercell's settings. Unless it is said below, a deep level stays put while those edges move, so its depth changes by that edge's shift.", "With r²SCAN+rVV10, VASP also relaxed the states that are stable or nearly so in a larger supercell, of 128 atoms whose images lie 17.2 Å apart, and corrected them likewise. That changed their energies by −0.04 eV at +1, +0.07 eV at 0 and 0.00 eV at −1. The results include those changes, while the structures, the relaxation that follows a capture and any other state's energy are the first cell's. Counting from the valence-band top, the first cell alone gave (0/−1) at 0.23 eV.", "At a charge of 0 the hole has a wide orbital made of the band's own states, so that hole's energy is counted from the valence-band top, and moves with it from r²SCAN to HSE06.", "At a charge of 0, with four unpaired electrons and 88% of the atoms' spin on one Mn, it has 4 As at 2.49 Å, where In had 4 As at 2.63 Å. At a charge of −1, with five unpaired electrons and 94% of the atoms' spin on one Mn, it has 4 As at 2.52 Å, where In had 4 As at 2.63 Å.", "The following capture's numbers are only for information, and aren't settled, since a carrier has a wide orbital, which so small a cell confines. At a charge of 0 the defect can capture an electron from the conduction-band bottom, which frees 0.27 eV. The atoms then move, by 1.2 amu^½ Å in mass-weighted distance, and give 0.09 eV to phonons, so the emission peaks at 0.18 eV. Of that relaxation, 0.03 eV is the correction for the cell's size, mostly for the ions' polarisation beyond it. The motion and its forces are only those within the cell. They relax too little within the cell for the phonons' energy to be told from noise, but by a classical estimate the band is 0.16 eV wide at half its height at 300 K. As it came, that energy is 23 meV, for a Huang–Rhys factor of 3.9, which is only for information. The two states' parabolas cross 0.09 eV up, which is the classical barrier to capture without light. Any error in HSE06's gap passes into these energies.", "With the Fermi level at the valence-band top, the formation energy is 4.67 eV at a charge of +4 and 1.23 eV at +1. By these runs those charges are never stable, and in a larger cell the defect may not keep them.", "Elemental Mn is taken as antiferromagnetic, body-centred cubic δ-Mn. That came out below α-Mn, the real form at room temperature, in the collinear magnetic orders that we calculated.", "The remaining notes are on the crystal's structure and ground state.", "In r²SCAN+rVV10, a gap as narrow as this crystal's is often half the real one, or less."]}, "run_times": {"this_property": ["Our DFT code, r²SCAN single point, 2 runs (2 atoms): 2 s (6×6×6 k-mesh) and 6 s (9×9×9 k-mesh) on 4 vCPUs (AMD EPYC 9R45).", "Our DFT code, r²SCAN single point with band energies, 4 runs (2 atoms, 7×7×7 k-mesh): from 3 s (bands at 2 k-points) to 5 s (bands at 4 k-points) on 4 vCPUs, summing to 16 s.", "Our DFT code, HSE06 single point with band energies, 2 runs (2 atoms, 7×7×7 k-mesh): 5 s (bands at 1 k-point) and 17 s (bands at 2 k-points) on 16 vCPUs (AMD EPYC).", "Our DFT code, r²SCAN DFPT permittivity and Born charges with their ground state (2 atoms, 5×5×5 k-mesh): 16 s on 4 vCPUs (Intel Xeon Platinum 8488C).", "Our DFT code, r²SCAN DFPT Γ-point phonons with their ground state (2 atoms, 5×5×5 k-mesh): 31 s on 4 vCPUs (Intel Xeon Platinum 8259CL).", "pydefect, finite-size charge corrections, 40 runs: 2 to 4 s each on 4 vCPUs (AMD EPYC), summing to 1.7 min.", "Its runs, timed or not, include those on the perfect crystal, and any on an element, but not those behind its hull of competing phases."]}}